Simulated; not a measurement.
{"formula": "CaGa2S4", "space_group": "Fddd", "property": "point defect", "of": {"defect": "Mg on Ga's site", "site": ["Ga", "32h", 0.0861, 0.3043, 0.2498]}, "method": {"name": "r²SCAN supercell at one k-point, searched from several starting structures in PBEsol, corrected for its size, and set against HSE06's band edges", "program": "VASP 6.6.1, with our DFT code for the band edges and the permittivity, and pydefect 0.10.1 for the correction", "known_error": "Twenty-four acceptors' levels were 0.26 eV from measured ones on average, and mostly too deep, and localised holes were up to 0.8 eV too deep; formation energies were 0.5 eV off for Schottky and Frenkel pairs, nearly all in halides, and a like calculation of neutral oxygen vacancies was 0.8 eV off."}, "notes": ["The remaining notes are on the crystal's structure and ground state.", "The gap in r²SCAN is typically 20 to 30% too narrow, by our tests."], "caution": "Some of these results are doubtful; see the notes after them.", "structure": {"origin_choice": 2, "cell": {"a": 12.15, "b": 20.129, "c": 20.23}, "sites": [["Ca", "8a", 0.125, 0.125, 0.125], ["Ca", "8b", 0.125, 0.125, 0.625], ["Ca", "16g", 0.125, 0.125, 0.3728], ["Ga", "32h", 0.0861, 0.3043, 0.2498], ["Ga", "32h", 0.1243, 0.2617, 0.7507], ["S", "32h", 0.0008, 0.3439, 0.4986], ["S", "32h", 0.0015, 0.2502, 0.6653], ["S", "32h", 0.0014, 0.0002, 0.9147], ["S", "32h", 0.0158, 0.0814, 0.7512]], "relaxed_in": "r²SCAN", "starting_structure": "a calculated one from the Materials Project"}, "values": {"host_band_gap_eV": 3.95, "stable_charges": [0, -1], "further_charges_may_be_stable": true, "transition_levels": [{"charges": "0/-1", "above_valence_band_eV": 0.65, "below_conduction_band_eV": 3.3, "kind": "hole localised at the defect"}], "formation_energy_with_fermi_level_at_valence_band_top_eV": {"0": 1.58, "-1": 2.23}, "formation_energy_with_fermi_level_in_mid_gap_eV": 0.26, "growth_for_these_energies": {"favours_the_defect": "most", "chemical_potentials_from_elements_at_0_K_eV": {"Mg": -3.35, "Ga": -2.16}, "in_equilibrium_with": ["elemental S", "solid CaS from the Materials Project", "solid MgS from the Materials Project"]}, "unpaired_electrons": {"0": 1, "-1": 0}, "capture_of_a_carrier": {"charge_before": 0, "captures": "electron", "zero_phonon_line_eV": 3.3, "relaxation_energy_eV": 0.63, "mean_phonon_energy_meV": 33, "huang_rhys_factor": 19.2, "classical_barrier_to_nonradiative_capture_eV": 2.82, "emission_peak_if_radiative_eV": 2.67, "emission_width_at_300_K_eV": 0.45}}, "ground_state": {"method": "r²SCAN", "program": "our DFT code", "energy_above_hull_meV_per_atom": 0, "magnetic_order": "none"}, "notes_on_the_results": {"notes": ["Charges from +3 to −1 were calculated, in a supercell of 56 atoms whose images lie 11.8 Å apart. There, at one mean-value k-point, away from Γ, VASP relaxed 16 defect structures with PBEsol, and then, with r²SCAN, the best at each charge that the defect held. A relaxation stops, often at its first step in the second functional, once it is predicted to gain under 4 meV more in the first or 8 meV in the second, and that gain is counted. One that runs out of steps may have up to 50 meV left. The size correction (after Kumagai and Oba) uses a static permittivity of 8.9 to 11.3 by axis. Of two sites it is on the one that is lowest at a charge of −1, by 0.08 eV in PBEsol. Its other charges were started only there, and on another site its levels may differ.", "Aligned by the mean electrostatic potential, HSE06's valence-band top lies 0.39 eV below r²SCAN's, and its conduction-band bottom 0.34 eV above r²SCAN's, whose gap is 3.22 eV with the supercell's settings. Unless it is said below, a deep level stays put while those edges move, so its depth changes by that edge's shift.", "At the level (0/−1) the hole is localised on a pair of S that were 3.38 Å apart. Its energy is taken from the orbital that it empties, in the distorted cell with that orbital filled, since r²SCAN would spread it out, and moves with the valence-band top from r²SCAN to HSE06. It isn't known whether the defect can turn positive, since no starting structure put a second hole into the first one's distortion.", "At a charge of −1, it has 4 S at 2.35 to 2.43 Å, where Ga had 4 S at 2.25 to 2.30 Å. At a charge of 0 the defect has the localised hole. It is shared by two S, which close from 3.38 to 3.00 Å and hold 45% and 22% of its orbital.", "At a charge of 0 the defect can capture an electron from the conduction-band bottom, which frees 3.30 eV. The atoms then move, by 3.0 amu^½ Å in mass-weighted distance, and give 0.63 eV to phonons, so the emission peaks at 2.67 eV. Of that relaxation, 0.18 eV is the correction for the cell's size, mostly for the ions' polarisation beyond it. The motion and its forces are only those within the cell. By the forces that set off that motion, the phonons' mean energy is 33 meV, and so the Huang–Rhys factor is 19. That makes the band 0.34 eV wide at half its height in the cold, and 0.45 eV at 300 K. The two states' parabolas cross 2.8 eV up, which is the classical barrier to capture without light. Any error in HSE06's gap passes into these energies. Stiff modes rule the phonons' mean energy, so the Huang–Rhys factor is a lower bound. The electron is taken from its band's edge, though by this method it first traps itself in this crystal, by perhaps 0.17 eV, which would lower the zero-phonon line by as much. In our tests in GaN, this method's emission peaks were 0.15 to 0.9 eV too low.", "These further numbers aren't settled. A state at a charge of +1 isn't counted, since this method can't put a further, loosely held hole on the same footing as the trapped first one. If it is counted, then by r²SCAN's own states, at +2, +1, 0 and −1, without the trapped one, (+1/−1) lies 0.34 eV above the valence-band top.", "With the Fermi level less than 1.72 eV below the conduction-band bottom its energy is below zero, so it would form until it had pushed the Fermi level back.", "Only the nearest neighbours are listed, so longer bonds may be left out. HSE06 often makes so wide a gap too narrow, by a few tenths of an eV or, in the widest, by over 2 eV, so levels may lie further from one edge or both than is given, and one just inside the true gap may be missed. The edges' error also passes into the formation energies of charged states, and of those with a shallow or localised carrier."]}, "run_times": {"this_property": ["Our DFT code, r²SCAN single point (56 atoms, 2×2×2 k-mesh): 32 s on 4 vCPUs (AMD EPYC).", "Our DFT code, HSE06 single point with band energies (56 atoms, 4 k-points, bands at 4 k-points): 9.2 min on 32 vCPUs (AMD EPYC).", "Our DFT code, r²SCAN single point with band energies (56 atoms, 3×3×3 k-mesh, bands at 4 k-points): 23 s on 16 vCPUs (AMD EPYC).", "Our DFT code, r²SCAN DFPT Γ-point phonons, permittivity and Born charges with their ground state (56 atoms, 2×2×2 k-mesh, further k-points of its own for the field's response): 4.0 min on 16 vCPUs (AMD EPYC).", "pydefect, finite-size charge corrections, 24 runs: 2 to 3 s each on 4 vCPUs, summing to 56 s.", "Its runs, timed or not, include those on the perfect crystal, and any on an element, but not those behind its hull of competing phases."]}}